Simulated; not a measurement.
{"formula": "Cs2MgV3F12", "space_group": "C2/m", "property": "magnetic ground state among collinear orders", "method": {"name": "r²SCAN+U (U = 1 eV on V)", "program": "dft", "known_error": "On oxides and halides with a U in our tests, it told rightly whether a magnet has a net moment or is an antiferromagnet in 158 of 184, missed measured ordered moments by 0.3 μB on average, and gave an order to 10 of 11 that really have none. Its competing phases and elements may have used any of our builds. Put on one zero, their energies agreed within 0.13 meV per atom in nine of ten, but about one magnetic run in fifty ended in another state."}, "notes": ["The moments are spins alone, and a site's is that within a sphere whose radius is about 0.4 of its atom's shortest bond.", "A label such as V2 counts that element's sites, in the structure's order.", "The polarisation is averaged over about 0.1 eV.", "With a U, an order of the d orbitals can distort a crystal far more than it really does."], "caution": "Some of these results are doubtful; see the notes after them.", "values": {"magnetic_order": "ferromagnetic", "kind_of_order_is_decided_in_this_method": false, "net_moment_μB_per_formula_unit": 7.0, "magnetisation_T": 0.29, "site_moments_μB": {"V2": 1.89, "V1": 1.57}, "spin_polarisation_at_fermi_level_percent": 100, "whole_band_gap_of_the_insulating_spin_eV": 6.54, "list_of_orders": [{"order": "parallel spins", "energy_meV_per_magnetic_atom": 0}, {"order": "spins opposed in none of the V–V pairs at 3.70 Å and all at 6.34 Å", "energy_meV_per_magnetic_atom": 0.2}, {"order": "spins opposed in 1/3 of the V–V pairs at 3.70 Å and 1/3 at 6.34 Å", "energy_meV_per_magnetic_atom": 9.3}, {"order": "spins opposed in 1/3 of the V–V pairs at 3.70 Å and 1/6 at 6.34 Å", "energy_meV_per_magnetic_atom": 9.4}]}, "structure": {"cell": {"a": 12.713, "b": 7.361, "c": 7.36, "beta": 124.54}, "sites": [["Cs", "4i", 0.3724, 0, 0.6298], ["Mg", "2a", 0, 0, 0], ["V", "2c", 0, 0, 0.5], ["V", "4e", 0.25, 0.25, 0], ["F", "4i", 0.0629, 0, 0.3171], ["F", "4i", 0.3188, 0, 0.076], ["F", "8j", 0.1235, 0.1915, 0.6761], ["F", "8j", 0.1253, 0.193, 0.071]], "relaxed_in": "r²SCAN+U (U = 1 eV on V)", "starting_structure": "a calculated one from the Alexandria database"}, "ground_state": {"method": "r²SCAN+U", "program": "dft", "energy_above_hull_meV_per_atom": 3}, "notes_on_the_results": {"notes": ["By their coarse meshes of k-points, the list's energies can be several meV off.", "The crystal's structure is within 0.1 Å of space group R-3m.", "The crystal's relaxation began in space group R-3m with 18 atoms in the primitive cell, and didn't keep that symmetry.", "The magnetic order is undecided, since an order that lay near or below parallel spins in rougher runs has no final run on this structure. The values are for the lowest that has one.", "This is the lowest state found from nine collinear starts. The list's distances and energies, per V, are from rougher runs with fewer k-points, on the structure to which parallel spins first relaxed. With the two compared states relaxed and with the full k-points, the best other state (spins opposed in 2/3 of the pairs at 3.70 Å and 2/3 at 6.34 Å) lies 4.3 meV per V higher. The list leaves out further states, from +16.7 up.", "Parallel spins gain 5.7 meV per V by a distortion that changes the crystal's symmetry, to which an opposed order led.", "Another order, which lay 0.2 meV per V above parallel spins in the rougher runs, has no final run on this state's structure. So their lead may be smaller.", "The electrons with a U may settle in several states, and this is the lowest that a search found in this cell. The orbitals with a U have less symmetry than the starting structure, and the atoms were free to follow. A run that starts from free atoms' orbitals, with high parallel spins, ends instead in another metallic state. That lies 2 meV per atom above the lowest state that a search of the orbitals finds, with both on a starting guess that a learned potential had relaxed and DFT hadn't.", "The ground state's Fermi level lies about 0.2 eV above a gap of about 0.5 eV, with 1 electron between them for every 18 atoms, and about 0.3 eV below a gap of about 1.3 eV, with 2 holes between them for every 18 atoms. It is a half-metal, with its gap in the minority spin.", "The crystal comes out as a metal with its U, which suits insulators: a U favours moments, and an order of charges or orbitals that would open a gap can be missed."]}}